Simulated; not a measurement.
{"formula": "CuRhO2", "space_group": "R-3m", "property": "point defect", "of": {"defect": "interstitial Cu"}, "method": {"name": "r²SCAN supercell at one k-point, searched from several starting structures in PBEsol, relaxed in VASP, given its energies by single points in our DFT code, corrected for its size, and set against HSE06's band edges", "program": "VASP 6.6.1 for the supercells' structures, with our DFT code for their energies, our DFT code for the band edges and the permittivity, and pydefect 0.10.1 for the correction", "known_error": "This sort of defect wasn't checked systematically, but donors' levels deeper than 0.1 eV were 0.4 eV from measured ones on average, and anion vacancies' 0.6 eV; formation energies were 0.5 eV off for Schottky and Frenkel pairs, nearly all in halides, and a like calculation of neutral oxygen vacancies was 0.8 eV off. All those tests but the oxygen vacancies' had VASP's energies for the supercells, and not our DFT code's. The cells weren't relaxed again in our DFT code, which would usually change the energies only slightly."}, "notes": ["Charges from +3 to −1 were calculated, in a supercell of 72 atoms whose images lie 9.6 Å apart. There, at one mean-value k-point, away from Γ, VASP relaxed nine defect structures with PBEsol, and then, with r²SCAN, the best at each charge that the defect held. A relaxation stops, often at its first step in the second functional, once it is predicted to gain under 4 meV more in the first or 8 meV in the second, and that gain is counted. One that runs out of steps may have up to 50 meV left. The size correction (after Kumagai and Oba) uses a static permittivity of 9.2 to 12.3 by axis.", "O₂ is taken as no richer than at 1000 K and 1 bar, and all else is at 0 K.", "Only its likeliest places were calculated, so a lower one may have been missed. Only the nearest neighbours are listed, so longer bonds may be left out.", "The remaining notes are on the crystal's structure and ground state.", "r²SCAN puts Cu's and Ag's filled d levels too high, so such a compound's gap is typically 0.8 to 1.5 eV too narrow, and can close."], "values": {"host_band_gap_eV": 2.25, "stable_charges": [1, 0], "transition_levels": [{"charges": "+1/0", "above_valence_band_eV": 2.19, "below_conduction_band_eV": 0.06, "kind": "shallow donor"}], "formation_energy_with_fermi_level_at_valence_band_top_eV": {"+1": 1.12, "0": 3.31}, "formation_energy_with_fermi_level_in_mid_gap_eV": 2.25, "growth_for_these_energies": {"favours_the_defect": "most", "chemical_potentials_from_elements_at_0_K_eV": {"Cu": 0.0}, "in_equilibrium_with": ["elemental Cu"]}, "opposite_growth": {"chemical_potentials_from_elements_at_0_K_eV": {"Cu": -0.31}, "in_equilibrium_with": ["solid CuRh₂O₄ (structure by analogy)"], "adds_to_formation_energy_eV": 0.31}}, "structure": {"cell": {"a": 3.085, "c": 17.024}, "sites": [["Cu", "3a", 0, 0, 0], ["Rh", "3b", 0, 0, 0.5], ["O", "6c", 0, 0, 0.1072]], "relaxed_in": "r²SCAN", "starting_structure": "a measured one from the Crystallography Open Database"}, "ground_state": {"method": "r²SCAN", "program": "our DFT code", "energy_above_hull_meV_per_atom": 0, "magnetic_order": "none"}, "notes_on_the_results": {"notes": ["Aligned by the mean electrostatic potential, HSE06's valence-band top lies 0.80 eV below r²SCAN's, and its conduction-band bottom 0.47 eV above r²SCAN's, whose gap is 0.98 eV with the supercell's settings. Unless it is said below, a deep level stays put while those edges move, so its depth changes by that edge's shift.", "The formation energies and levels are from single points in our DFT code with r²SCAN, at the same k-point, on the structures that VASP relaxed: the perfect cell's and the defect's at a charge of +1. The elements' energies are our DFT code's too, as the chemical potentials are. The structures, the spins, the orbitals that decide which states count and the band masses are VASP's. So are r²SCAN's own gap and band edges above.", "The level (+1/0) is shallow: no deeper state of its electron was found by a search that began in PBEsol, and a hydrogen-like model with a calculated band mass of 0.57 free-electron masses binds it by roughly 0.062 eV.", "At a charge of +1, it has 3 O at 2.15 to 2.19 Å and 3 Cu at 2.30 Å.", "Where Cu has a partly filled d or f shell, its levels are less sure, since r²SCAN misplaces such a shell. This method can miss carriers that trap themselves on low-spin Co in its oxides, so it may miss one on Rh here, and a shallow level may in truth be deep."]}, "run_times": {"this_property": ["Our DFT code, r²SCAN single point (4 atoms, 256 k-points): 4 s on 4 vCPUs (AMD EPYC).", "Our DFT code, HSE06 single point with band energies (4 atoms, 432 k-points, bands at 4 k-points): 44 s on 16 vCPUs (AMD EPYC).", "Our DFT code, r²SCAN single point with band energies (4 atoms, 400 k-points, bands at 4 k-points): 6 s on 4 vCPUs (AMD EPYC).", "Our DFT code, r²SCAN DFPT Γ-point phonons, permittivity and Born charges with their ground state (4 atoms, 500 k-points, further k-points of its own for the field's response): 29 s on 4 vCPUs (Intel Xeon Platinum 8488C).", "pydefect, finite-size charge corrections, 9 runs: 2 to 3 s each on 4 vCPUs (AMD EPYC), summing to 21 s.", "Our DFT code, r²SCAN single point, 2 runs (1 k-point): 25 s (73 atoms, charged cell) and 30 s (72 atoms) on 4 vCPUs (Intel Xeon).", "Its runs, timed or not, include those on the perfect crystal, and any on an element, but not those behind its hull of competing phases."]}}